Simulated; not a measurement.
{"formula": "In2O3", "space_group": "R-3c", "property": "shifts of the vibrations at Γ with pressure", "method": {"name": "harmonic modes at Γ, from force constants by perturbation theory in r²SCAN, in cells with 2% less and more volume, with the shape and atoms relaxed", "program": "The DFT code, with our own scripts for the modes and their slopes", "known_error": "In our tests on 14 insulators without moments, half of 62 measured slopes, all under 10 cm⁻¹ per GPa, were met within 0.4, and nine in ten within 1.1."}, "notes": ["A Grüneisen parameter is −d ln ν/d ln V, and a slope is that times the frequency over the bulk modulus, both at zero pressure and 0 K.", "In our tests, two codes' Grüneisen parameters differed by up to 0.15 for lines above 170 cm⁻¹, and mostly by up to 0.4 for those from 90 to 150, and none under 90 was compared. For a line near 90 cm⁻¹ that pressure softens fast, they were −5.9 and −4.4.", "Polar modes are taken at their transverse frequencies.", "The remaining notes are on the crystal's structure and ground state.", "The measured crystal that matches it was made under high pressure, and may be only metastable at normal pressure.", "A real form can lie above another if it is made at high pressure or temperature. DFT can also misrank two forms, as r²SCAN puts rutile above anatase, and hcp Co above bcc.", "The gap of an oxide of Zn, Cd, In or tetravalent Sn in r²SCAN is often half the real one."], "caution": "The crystal's structure or ground state is in some doubt; see the notes after the results.", "structure": {"cell": {"a": 5.508, "c": 14.561}, "sites": [["In", "12c", 0, 0, 0.143], ["O", "18e", 0.2966, 0, 0.25]], "relaxed_in": "r²SCAN", "starting_structure": "a measured one from the Crystallography Open Database"}, "values": {"highest_mode_slope_cm-1_per_GPa": 5.4, "highest_mode_gruneisen_parameter": 1.54, "least_gruneisen_parameter_of_modes_from_50_cm-1": 0.65, "modes": [{"frequency_cm-1": 128, "symmetry": "A2g", "allowed_in": "neither Raman nor infrared", "gruneisen_parameter": 1.3, "slope_cm-1_per_GPa": 1.0, "kinetic_energy_and_motion": "In 98%"}, {"frequency_cm-1": 163, "symmetry": "A1g", "allowed_in": "Raman", "gruneisen_parameter": 0.8, "slope_cm-1_per_GPa": 0.8, "kinetic_energy_and_motion": "In 98%"}, {"frequency_cm-1": 171, "symmetry": "Eu", "allowed_in": "infrared", "gruneisen_parameter": 1.54, "slope_cm-1_per_GPa": 1.5, "kinetic_energy_and_motion": "In 98%"}, {"frequency_cm-1": 176, "symmetry": "Eg", "allowed_in": "Raman", "gruneisen_parameter": 0.86, "slope_cm-1_per_GPa": 0.9, "kinetic_energy_and_motion": "In 97%"}, {"frequency_cm-1": 219, "symmetry": "Eg", "allowed_in": "Raman", "gruneisen_parameter": 1.22, "slope_cm-1_per_GPa": 1.5, "kinetic_energy_and_motion": "In 94%"}, {"frequency_cm-1": 239, "symmetry": "A1u", "allowed_in": "neither Raman nor infrared", "gruneisen_parameter": 0.82, "slope_cm-1_per_GPa": 1.1, "kinetic_energy_and_motion": "In 100%"}, {"frequency_cm-1": 262, "symmetry": "A2u", "allowed_in": "infrared", "gruneisen_parameter": 1.18, "slope_cm-1_per_GPa": 1.8, "kinetic_energy_and_motion": "O 85%"}, {"frequency_cm-1": 270, "symmetry": "Eg", "allowed_in": "Raman", "gruneisen_parameter": 0.65, "slope_cm-1_per_GPa": 1.0, "kinetic_energy_and_motion": "O 100%"}, {"frequency_cm-1": 296, "symmetry": "Eu", "allowed_in": "infrared", "gruneisen_parameter": 1.38, "slope_cm-1_per_GPa": 2.4, "kinetic_energy_and_motion": "O 93%"}, {"frequency_cm-1": 378, "symmetry": "Eg", "allowed_in": "Raman", "gruneisen_parameter": 2.19, "slope_cm-1_per_GPa": 4.8, "kinetic_energy_and_motion": "O 94%; stretches In–O"}, {"frequency_cm-1": 382, "symmetry": "A2g", "allowed_in": "neither Raman nor infrared", "gruneisen_parameter": 0.96, "slope_cm-1_per_GPa": 2.1, "kinetic_energy_and_motion": "O 98%"}, {"frequency_cm-1": 425, "symmetry": "Eu", "allowed_in": "infrared", "gruneisen_parameter": 2.18, "slope_cm-1_per_GPa": 5.3, "kinetic_energy_and_motion": "O 90%; stretches In–O"}, {"frequency_cm-1": 481, "symmetry": "Eu", "allowed_in": "infrared", "gruneisen_parameter": 1.74, "slope_cm-1_per_GPa": 4.8, "kinetic_energy_and_motion": "O 97%; stretches In–O"}, {"frequency_cm-1": 484, "symmetry": "A2u", "allowed_in": "infrared", "gruneisen_parameter": 1.99, "slope_cm-1_per_GPa": 5.6, "kinetic_energy_and_motion": "O 97%; stretches In–O"}, {"frequency_cm-1": 497, "symmetry": "A1g", "allowed_in": "Raman", "gruneisen_parameter": 1.55, "slope_cm-1_per_GPa": 4.4, "kinetic_energy_and_motion": "O 98%; stretches In–O"}, {"frequency_cm-1": 551, "symmetry": "A1u", "allowed_in": "neither Raman nor infrared", "gruneisen_parameter": 1.44, "slope_cm-1_per_GPa": 4.6, "kinetic_energy_and_motion": "O 100%; stretches In–O"}, {"frequency_cm-1": 582, "symmetry": "Eg", "allowed_in": "Raman", "gruneisen_parameter": 1.73, "slope_cm-1_per_GPa": 5.8, "kinetic_energy_and_motion": "O 97%; stretches In–O"}, {"frequency_cm-1": 611, "symmetry": "A2g", "allowed_in": "neither Raman nor infrared", "gruneisen_parameter": 1.54, "slope_cm-1_per_GPa": 5.4, "kinetic_energy_and_motion": "O 100%; stretches In–O"}], "bulk_modulus_GPa": 174, "percent_change_of_axes_for_1_percent_of_volume": {"a": 0.25, "c": 0.49}}, "measured": ["The measured highest Raman-active phonon that isn't an LO mode is 590 cm⁻¹, the highest Raman-active mode, of Eg symmetry, at room temperature, by Raman scattering, on a powder (García-Domene et al., Journal of Physical Chemistry C, 2015).", "A measured frequency includes anharmonicity, which a harmonic one leaves out, and a mode that the measurement doesn't see can lie higher.", "Measured: bulk modulus 215.1 GPa (hexagonal)."], "ground_state": {"method": "r²SCAN", "program": "dft", "energy_above_hull_meV_per_atom": 21, "magnetic_order": "none"}, "notes_on_the_results": {"notes": ["A separate calculation of its harmonic spectrum, by frozen waves, found no imaginary mode at its own wavevectors.", "The remaining notes are on the crystal's structure and ground state.", "The crystal lies 21 meV per atom above another structure of this formula, a measured one (COD 2310009) in space group Ia-3."]}, "run_times": {"this_property": ["r²SCAN relaxation in a fixed cell, 2 runs (10 atoms, 7×7×7 k-mesh): 9 s (2 steps) and 16 s (4 steps) on 4 vCPUs (Intel Xeon 6975P-C).", "r²SCAN relaxation in a fixed cell (10 atoms, 7×7×7 k-mesh, 4 steps): 6 s on 16 vCPUs (Intel Xeon 6975P-C).", "r²SCAN relaxation in a fixed cell, 2 runs (10 atoms, 7×7×7 k-mesh, 2 steps): 7 s each on 16 vCPUs (AMD EPYC).", "r²SCAN DFPT Γ-point phonons with their ground state, 3 runs (10 atoms, 5×5×5 k-mesh): 15 s each on 16 vCPUs (AMD EPYC), summing to 45 s.", "Together these used 19 vCPU-minutes."]}}